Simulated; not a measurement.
{"molecule": "VBr", "what": "How vanadium monobromide ionises, takes up an electron and breaks into ions, in the gas", "formula": "BrV", "about": "Each species is calculated as one molecule in vacuum, in its lowest form found. Molecules are chosen to fill series, and some have never been made.", "series": ["The ions of MBr, in the gas", "The ions of VX, in the gas", "The ions of VOₙBr, in the gas", "The ions of VBrₙ, in the gas", "Ions by the loss of Br from MBr, in the gas", "Ions by the loss of X from VX, in the gas", "Ions by the loss of Br from VOₙBr, in the gas", "Ions by the loss of Br from VBrₙ, in the gas"], "method": {"program": "PySCF 2.15.1, with density fitting. Our own code converges most of its orbitals, by direct minimisation, moves the atoms, and does some of its sums in a faster order.", "structures": "Relaxed in ωB97X-D3(BJ) and def2-TZVP (def2-SVP on C and H past 12 atoms), with core potentials beyond Kr, and with diffuse s and p functions for an anion. Differences of its forces gave the harmonic vibrations. Hirshfeld's charges and spins rest on spherical, spin-restricted Hartree–Fock atoms in their ground configurations, with fractional fillings.", "search": "A neutral's shapes, conformers and spins were searched with the learned potential OrbMol-v2, and then with DFT. Each ion was relaxed in its likely spins, first in def2-SVP, from the neutral's structure, from forms that the potential proposed and, with up to 8 atoms, from stretched and bent ones. It's the lowest form that any start reached, even if its bonds changed. Other isomers weren't searched for, and may lie lower.", "energies": "Differences of single points on those structures, with all electrons and scalar relativity (X2C), in x2c-TZVPPall with diffuse s, p and d functions (on H, x2c-TZVPall with a diffuse s). Each electronic state is the lowest found in ωB97X-D3(BJ), and the other methods start from it. Open shells are unrestricted, and so is a singlet where that was found to lower it. The main method is ωB97M-V, whose VV10 term is added after convergence, and B2GP-PLYP is a double hybrid. Each species has the spin that is lowest in ωB97M-V, unless all three other functionals put another lower. PBE0, and r²SCAN more so, tend to spread a hole or an extra electron too widely, which makes such ions too stable. An anion counts only if it holds its electron, in ωB97M-V and at its own structure, since the energy of one that doesn't depends on the basis.", "CCSD(T)": "On BHandHLYP's determinant of the same state, in x2c-QZVPPall with diffuse s to f functions (on H, x2c-TZVPPall with diffuse s and p). The empty orbitals are cut to the natural ones with fillings over about 10⁻⁴, and MP2 adds the rest. The valence is correlated, with the outer core of groups 1 to 12 and the filled d shell of groups 13 and 14. It isn't extrapolated to a complete basis.", "shared_terms": "Every method's value includes the same spin–orbit shift, from two-component X2C with Boettger's screening, in a split-valence basis, with 30% exact and 70% non-collinear Slater exchange, whose spin part is scaled where a transition metal's spin would otherwise change. In tests that scaling itself lowered a state by up to 0.14 eV (2% of an ionisation energy), and which states had it isn't recorded. The shift can also miss much of a degenerate level's lowering, which matters most in small radicals of heavy metals. Adiabatic values and thresholds are for 0 K, with the same unscaled zero-point energies. Vertical ones have none. An affinity is positive where the anion lies below the neutral.", "neutrals_whose_search_was_refined_in_PBE0-D3(BJ)_in_dft": ["VBr"]}, "checks_against_measurements": ["On 24 measured vertical ionisation energies of transition metals' compounds (d⁰ and d¹⁰ halides and oxides, metallocenes and two carbonyls), ωB97M-V is off by a mean of 0.22 eV (2.3%), which passes the limit of 5% that was set beforehand, as do its trends. It had no case like this one, so this counts as unchecked.", "On 23 measured adiabatic ionisation energies of transition metals' compounds (small oxides, carbonyls, Cp compounds and three monofluorides), ωB97M-V is off by a mean of 0.22 eV (2.9%), which passes the limit of 5% that was set beforehand, as do its trends. It had no case like this one, so this counts as unchecked.", "On 36 measured adiabatic electron affinities of transition metals' compounds (mostly oxides and carbonyls, with only two halides), ωB97M-V is off by a mean of 0.20 eV (9.8%), which passes the limit of 12% that was set beforehand, as do its trends. It had no case like this one, so this counts as unchecked.", "On 14 measured vertical detachment energies (two thirds of them of metal halides' closed-shell anions), ωB97M-V is off by a mean of 0.13 eV (2.7%), but that is too few to judge. It gave no value for 1 more. Its mean signed error is -2.0%, and its largest is 0.22 eV. Its differences between related molecules are 17% off, and 5 of the 5 that are clearly not zero have the right sign. The other methods' mean errors are PBE0-D3(BJ) 11.1% on 14, r²SCAN-D4 15.0% on 14, B2GP-PLYP-D3(BJ) 5.4% on 14, CCSD(T) 1.2% on 14.", "On 16 measured thresholds of dissociative ionisation (of halomethanes, three hydrides and three carbonyls), ωB97M-V is off by a mean of 0.25 eV (2.1%), which passes the limit of 3% that was set beforehand, as do its trends. It had no case like this one, so this counts as unchecked.", "Vertical affinities and the other thresholds have no check of their own."], "check_of_the_search": "120 of these molecules, of up to 25 atoms, were drawn at random and calculated again from other starts, with twice the search. Of 63 main-group ones, 59 kept their ionisation energies and adiabatic affinity within 0.05 eV (about 0.5% of an ionisation energy), and in 1 a value changed by over 0.2 eV or only one search found the ion. Of 57 with a transition metal, 54 kept their ionisation energies and adiabatic affinity within 0.05 eV (about 0.5% of an ionisation energy), and in none a value changed by over 0.2 eV or only one search found the ion.", "check_in_a_second_code": "Psi4 1.11 repeated ωB97M-V's single points for 56 small molecules drawn at random, from its own first guess and with no search for the electronic state. Of 99 adiabatic ionisation energies and affinities, 88 agree within 0.02 eV (about 0.2% of an ionisation energy, or 1% of an affinity), and 9 differ by over 0.1 eV. In 8 of those Psi4's total energies are the higher, as they would be if it stopped in a higher state. The median difference is 0.3 meV. ", "doubts": ["Some of these results are doubtful; see the notes after them."], "ionisation": {"vertical_ionisation_energy": {"eV": {"ωB97M-V": 7.45, "PBE0-D3(BJ)": 7.52, "r²SCAN-D4": 7.51, "B2GP-PLYP-D3(BJ)": 7.38, "CCSD(T)": 7.43}, "agreement": "They agree on its sign, and span 0.14 eV (2% of ωB97M-V's).", "of_which_eV": {"spin–orbit": -0.01}}, "adiabatic_ionisation_energy": {"eV": {"ωB97M-V": 7.38, "PBE0-D3(BJ)": 7.44, "r²SCAN-D4": 7.41, "B2GP-PLYP-D3(BJ)": 7.32, "CCSD(T)": 7.35}, "agreement": "They agree on its sign, and span 0.12 eV (2% of ωB97M-V's).", "of_which_eV": {"zero-point": 0.0, "spin–orbit": 0.0}}, "the_ion's_relaxation_from_the_neutral's_structure_in_ωB97M-V_eV": -0.08, "the_orbital_that_is_emptied_in_ωB97M-V": {"percent_on": {"V 3d": 84, "Br 4p": 13}, "rms_radius_Å": 1.3, "without_that_electron_it_is_a": "quartet"}}, "attachment": {"vertical_electron_affinity": {"eV": {"ωB97M-V": 1.16, "PBE0-D3(BJ)": 0.96, "r²SCAN-D4": 0.89, "B2GP-PLYP-D3(BJ)": 1.12, "CCSD(T)": 1.27}, "agreement": "They agree on its sign, and span 0.38 eV (33% of ωB97M-V's).", "of_which_eV": {"spin–orbit": 0.0}}, "adiabatic_electron_affinity": {"eV": {"ωB97M-V": 1.22, "PBE0-D3(BJ)": 1.0, "r²SCAN-D4": 0.91, "B2GP-PLYP-D3(BJ)": 1.19, "CCSD(T)": 1.32}, "agreement": "They agree on its sign, and span 0.41 eV (34% of ωB97M-V's).", "of_which_eV": {"zero-point": 0.0, "spin–orbit": 0.0}}, "anion's_vertical_detachment_energy": {"eV": {"ωB97M-V": 1.27, "PBE0-D3(BJ)": 1.07, "r²SCAN-D4": 0.98, "B2GP-PLYP-D3(BJ)": 1.25, "CCSD(T)": 1.39}, "agreement": "They agree on its sign, and span 0.41 eV (32% of ωB97M-V's).", "of_which_eV": {"spin–orbit": 0.0}}, "the_ion's_relaxation_from_the_neutral's_structure_in_ωB97M-V_eV": -0.05, "the_extra_electron's_orbital_in_the_relaxed_anion_in_ωB97M-V": {"percent_on": {"V 4s": 78, "beyond the free atoms' filled and partly filled shells": 14}, "rms_radius_Å": 2.5, "without_that_electron_it_is_a": "quintet"}}, "breaking": {"a_threshold_is": "The least energy that an electron has to bring, for two parts at rest in their lowest forms. An ion can appear later than that, since no barrier or rate of breaking is calculated, and attachment happens only at the molecule's resonances, which aren't calculated either. A negative threshold means that the step gives out energy. To break a bond into neutrals or an ion pair, an electron usually has to excite the molecule first, which can take several eV more than the energy given. Only the breaks that are listed were calculated, and another, such as one within a ligand or the loss of H2 or HX, may need less.", "breaks": [{"parts": [{"species": "V", "name": "vanadium atom", "spins": {"V": "quartet", "V⁺": "quintet", "V⁻": "quintet"}, "in_ωB97M-V_eV": {"adiabatic ionisation energy": 6.62, "adiabatic electron affinity": 0.45}}, {"species": "Br", "name": "bromine atom", "spins": {"Br": "doublet", "Br⁺": "triplet", "Br⁻": "singlet"}, "in_ωB97M-V_eV": {"adiabatic ionisation energy": 11.71, "adiabatic electron affinity": 3.23}}], "thresholds": [{"bond dissociation energy at 0 K": "VBr → V + Br", "eV": {"ωB97M-V": 3.59, "PBE0-D3(BJ)": 4.09, "r²SCAN-D4": 4.35, "B2GP-PLYP-D3(BJ)": 3.59, "CCSD(T)": 3.55}, "agreement": "They agree on its sign, and span 0.80 eV (22% of ωB97M-V's).", "of_which_eV": {"zero-point": -0.02, "spin–orbit": -0.18}}, {"dissociative ionisation": "e⁻ + VBr → V⁺ + Br + 2 e⁻", "eV": {"ωB97M-V": 10.22, "PBE0-D3(BJ)": 10.46, "r²SCAN-D4": 10.72, "B2GP-PLYP-D3(BJ)": 10.27, "CCSD(T)": 10.41}, "agreement": "They agree on its sign, and span 0.50 eV (5% of ωB97M-V's).", "of_which_eV": {"zero-point": -0.02, "spin–orbit": -0.15}, "dissociation_energy_of_VBr⁺_into_these_in_ωB97M-V_eV": 2.84}, {"dissociative ionisation": "e⁻ + VBr → V + Br⁺ + 2 e⁻", "eV": {"ωB97M-V": 15.3, "PBE0-D3(BJ)": 15.84, "r²SCAN-D4": 16.16, "B2GP-PLYP-D3(BJ)": 15.26, "CCSD(T)": 15.23}, "agreement": "They agree on its sign, and span 0.93 eV (6% of ωB97M-V's).", "of_which_eV": {"zero-point": -0.02, "spin–orbit": -0.23}, "dissociation_energy_of_VBr⁺_into_these_in_ωB97M-V_eV": 7.93}, {"dissociative attachment": "e⁻ + VBr → V⁻ + Br", "eV": {"ωB97M-V": 3.14, "PBE0-D3(BJ)": 3.3, "r²SCAN-D4": 3.44, "B2GP-PLYP-D3(BJ)": 3.26, "CCSD(T)": 3.17}, "agreement": "They agree on its sign, and span 0.30 eV (10% of ωB97M-V's).", "of_which_eV": {"zero-point": -0.02, "spin–orbit": -0.15}, "dissociation_energy_of_VBr⁻_into_these_in_ωB97M-V_eV": 4.36}, {"dissociative attachment": "e⁻ + VBr → V + Br⁻", "eV": {"ωB97M-V": 0.36, "PBE0-D3(BJ)": 0.83, "r²SCAN-D4": 1.02, "B2GP-PLYP-D3(BJ)": 0.36, "CCSD(T)": 0.29}, "agreement": "They agree on its sign, and span 0.73 eV (203% of ωB97M-V's).", "of_which_eV": {"zero-point": -0.02, "spin–orbit": -0.02}, "dissociation_energy_of_VBr⁻_into_these_in_ωB97M-V_eV": 1.58}, {"ion pair": "e⁻ + VBr → V⁺ + Br⁻ + e⁻", "eV": {"ωB97M-V": 6.99, "PBE0-D3(BJ)": 7.2, "r²SCAN-D4": 7.4, "B2GP-PLYP-D3(BJ)": 7.04, "CCSD(T)": 7.15}, "agreement": "They agree on its sign, and span 0.41 eV (6% of ωB97M-V's).", "of_which_eV": {"zero-point": -0.02, "spin–orbit": 0.0}}]}], "notes": ["In ωB97M-V the lowest dissociative ionisation here is e⁻ + VBr → V⁺ + Br + 2 e⁻, at 10.22 eV. It's the lowest in the other methods too.", "In ωB97M-V the lowest dissociative attachment here is e⁻ + VBr → V + Br⁻, at 0.36 eV. It's the lowest in the other methods too."]}, "structures": [{"species": "VBr", "spin": "quintet", "⟨S²⟩_in_ωB97M-V": 6.01, "spins_relaxed": ["triplet", "quintet"], "in_ωB97X-D3(BJ)": {"parts": [{"part": "V", "count": 1, "Hirshfeld_charge_e": 0.31, "Hirshfeld_spin": 3.91}, {"part": "Br", "count": 1, "distances_Å": {"V–Br": 2.38}, "Hirshfeld_charge_e": -0.31, "Hirshfeld_spin": 0.09}], "zero_point_energy_eV": 0.019, "harmonic_wavenumbers_cm⁻¹": "308", "atoms_Å": "V 0.000 0.000 0.000; Br -0.058 0.837 2.227"}}, {"species": "VBr⁺", "spin": "quartet", "⟨S²⟩_in_ωB97M-V": 3.77, "spins_relaxed": ["doublet", "quartet", "sextet"], "starts_relaxed": {"by DFT": 6}, "in_ωB97X-D3(BJ)": {"parts": [{"part": "V", "count": 1, "Hirshfeld_charge_e": 1.01, "Hirshfeld_spin": 2.98}, {"part": "Br", "count": 1, "distances_Å": {"V–Br": 2.269}, "Hirshfeld_charge_e": -0.01, "Hirshfeld_spin": 0.02}], "zero_point_energy_eV": 0.024, "harmonic_wavenumbers_cm⁻¹": "384", "atoms_Å": "V 0.000 0.000 0.000; Br -0.042 0.839 2.108"}}, {"species": "VBr⁻", "spin": "quartet", "⟨S²⟩_in_ωB97M-V": 3.87, "spins_relaxed": ["doublet", "quartet", "sextet"], "electronic_energies_of_other_low_spins_over_this_one_eV": {"sextet": {"ωB97M-V": 0.3, "PBE0-D3(BJ)": -0.03, "r²SCAN-D4": -0.15, "B2GP-PLYP-D3(BJ)": 0.26}}, "starts_relaxed": {"by DFT": 6}, "in_ωB97X-D3(BJ)": {"parts": [{"part": "V", "count": 1, "Hirshfeld_charge_e": -0.53, "Hirshfeld_spin": 2.95}, {"part": "Br", "count": 1, "distances_Å": {"V–Br": 2.494}, "Hirshfeld_charge_e": -0.47, "Hirshfeld_spin": 0.05}], "zero_point_energy_eV": 0.014, "harmonic_wavenumbers_cm⁻¹": "230", "atoms_Å": "V 0.000 0.000 0.000; Br -0.088 0.893 2.327"}}], "notes_on_the_results": {"doubts": ["The spin–orbit shift, which is only rough for a transition metal's ions, is 0.23 eV for e⁻ + VBr → V + Br⁺ + 2 e⁻ (and over 0.1 eV for 3 more thresholds).", "In r²SCAN-D4, VBr⁺ slid away from the electronic state that it started in.", "The methods disagree on the spin of VBr⁻: the sextet is lower in PBE0-D3(BJ) and r²SCAN-D4, by up to 0.15 eV. The relaxed VBr⁻ is taken as the quartet in every method.", "The methods disagree on the spin of V: the sextet is lower in PBE0-D3(BJ) and r²SCAN-D4, by up to 0.53 eV. The relaxed V is taken as the quartet in every method.", "In r²SCAN-D4, VBr⁺ at the neutral's structure slid away from the electronic state that it started in.", "The lowest state of VBr⁺ at the neutral's structure differs from the neutral's by more than one electron's orbital, so a spectrum's first strong band may be another's."]}, "run_times": ["ωB97X-D3(BJ) relaxations of a neutral species, with its vibrations, and its single points in four functionals and with spin–orbit coupling, and its ions at that structure, its Hartree–Fock orbitals and its dipole in small fields, in PySCF, 3 runs (1 to 2 atoms): 18 to 413 s each on 4 vCPUs (AMD EPYC).", "CCSD(T) in a quadruple-zeta basis, in PySCF, 9 runs (1 to 2 atoms): 12 to 257 s each on 4 vCPUs (AMD EPYC).", "ωB97X-D3(BJ) relaxations of a cation, with its vibrations, and its single points in four functionals and with spin–orbit coupling, in PySCF, 3 runs (1 to 2 atoms): 17 to 238 s each on 4 vCPUs (AMD EPYC).", "ωB97X-D3(BJ) relaxations of an anion, with its vibrations, and its single points in four functionals and with spin–orbit coupling, in PySCF, 3 runs (1 to 2 atoms): 22 to 279 s each on 4 vCPUs (AMD EPYC)."]}